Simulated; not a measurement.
{"formula": "Sr2AgIrO6", "space_group": "P-1", "property": "band gap", "method": {"name": "HSE06, without phonons or spin–orbit coupling", "program": "dft", "known_error": "In our one test on a magnet of a 4d or 5d metal HSE06's gap was about 2 eV wider than the measured one, and in 44 magnetic insulators of 3d metals it missed by 0.7 eV on average."}, "notes": ["Whether the gap is direct is judged in the zone of the magnetic cell, which is twice as large as the crystal's primitive cell and folds its bands.", "HSE06 with spin–orbit coupling isn't set up here for magnets.", "Spin–orbit coupling, which is left out, may change this gap.", "The remaining notes are on the crystal's structure and ground state.", "The magnetic orders were compared without spin–orbit coupling, which is strong on Ir, and can change which is lowest.", "r²SCAN can choose the wrong magnetic order, or give one to a crystal that really has none."], "caution": "Some of these results are doubtful; see the notes after them.", "structure": {"cell": {"a": 5.815, "b": 6.119, "c": 7.799, "alpha": 86.46, "beta": 87.59, "gamma": 82.81}, "sites": [["Ag", "2i", 0.2419, 0.2532, 0.2514], ["Sr", "2i", 0.2573, 0.7398, 0.4898], ["Sr", "2i", 0.2634, 0.7755, 0.0044], ["Ir", "2i", 0.2397, 0.2516, 0.7514], ["O", "2i", 0.0615, 0.5789, 0.2557], ["O", "2i", 0.0896, 0.0024, 0.6998], ["O", "2i", 0.1742, 0.187, 0.9926], ["O", "2i", 0.3077, 0.3206, 0.5107], ["O", "2i", 0.3982, 0.4931, 0.7992], ["O", "2i", 0.4655, 0.94, 0.2383]], "relaxed_in": "r²SCAN", "starting_structure": "a calculated one from the Alexandria database"}, "values": {"band_gap_eV": 1.4, "gap_type": "indirect", "least_direct_gap_eV": 1.59, "band_gap_with_spin_orbit_eV": null}, "ground_state": {"method": "r²SCAN", "program": "dft", "energy_above_hull_meV_per_atom": 28, "band_gap_eV": 0.38, "band_gap_with_spin_orbit_eV": 0.33, "magnetic_order": "antiferromagnetic", "kind_of_order_is_decided_in_this_method": false}, "notes_on_the_results": {"notes": ["HSE06 can hold up moments and open a false gap in a compound of a 4d or 5d metal that is really a metal, as many ruthenates and molybdates are.", "The remaining notes are on the crystal's structure and ground state.", "The crystal's relaxation began in space group R3 with 10 atoms in the primitive cell, and didn't keep that symmetry.", "The magnetic order is undecided, since the states that were compared may fill their orbitals differently.", "Against the structure on which the magnetic orders were first compared, the lowest one's relaxation strains the crystal by up to 9.5% and shifts atoms by up to 0.47 Å."]}, "run_times": {"this_property": ["HSE06 single point with band energies (40 atoms, 18 k-points, bands at 9 k-points, spin-polarised): 2.1 min on 32 vCPUs (AMD EPYC)."]}}